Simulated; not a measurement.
{"formula": "Cu2O", "space_group": "Pn-3m", "property": "a dopant's or impurity's charge states, levels and formation energy", "of": {"defect": "P on O's site"}, "series": ["Guests on O's site in Cu2O (Pn-3m)", "P on O's site in different crystals"], "results": {"r²SCAN": {"method": {"name": "r²SCAN supercell at one k-point, searched from several starting structures in PBEsol, corrected for its size, and set against HSE06's band edges, with the energies of the states that are stable or nearly so from a larger supercell of 120 atoms", "program": "VASP 6.6.1 for the supercells and the alignment of the band edges, and our DFT code for the host's permittivities, gap in HSE06 and competing phases, with our own scripts for the search, the relaxations and the size correction", "known_error": "As it's run here, 23 levels of single acceptors were 0.20 eV from measured ones on average, or 48% of their mean depth, and mostly too deep. It gave no value for 1 more, which may be the harder ones. The tests of the method as it's run here weren't blind: the calculation, and our rules for which values count, were refined after results on those cases had been seen, though nothing was fitted to them. With earlier builds and no larger supercell, a blind test missed our pass mark on 15 acceptors, whose depths were 0.20 eV from measured ones on average (75% of the mean depth), and mostly too large. Formation energies were checked only for 8 interstitial 3d metals in Si, and were 0.43 eV (16%) from measured ones on average, and mostly too low.", "formation_energies": "They are VASP's, all lowered by 0.05 eV, which is our DFT code's difference from it on single points at a charge of 0, each with its own elements. That is because VASP's PAW files here are lighter."}, "values": {"host_band_gap_in_HSE06_eV": 2.03, "stable_charges": [0, -1], "further_charges_may_be_stable": true, "transition_levels": [{"charges": "0/-1", "above_valence_band_eV": 1.14, "below_conduction_band_eV": 0.9}], "formation_energy_with_fermi_level_at_valence_band_top_eV": {"0": 5.48, "-1": 6.62}, "formation_energy_with_fermi_level_in_mid_gap_eV": 5.48, "growth_for_these_energies": {"favours_the_defect": "most", "chemical_potentials_from_elements_at_0_K_eV": {"P": -4.59, "O": -1.57}, "in_equilibrium_with": ["the phases into which the crystal would decompose, in its place", "elemental Cu", "solid CuO from the Materials Project", "solid Cu₃(PO₄)₂ from the Materials Project"]}, "unpaired_electrons": {"0": 1, "-1": 0}, "capture_of_a_carrier": {"charge_before": -1, "captures": "hole", "zero_phonon_line_eV": 1.14, "relaxation_energy_eV": 0.11, "mean_phonon_energy_meV": null, "huang_rhys_factor": null, "classical_barrier_to_nonradiative_capture_eV": 2.32, "emission_peak_if_radiative_eV": 1.02, "emission_width_at_300_K_eV": null}}, "bader_charges": {"method": "Bader's partition of r²SCAN's density in our DFT code, on VASP's structures and spins, in units of e. They are usually much smaller than formal charges.", "by_the_cell's_charge": {"0": {"guest": -0.42, "atom_that_it_replaces": -1.15, "nearest_neighbours": [{"element": "Cu", "count": 5, "mean_charge": 0.38, "in_the_perfect_crystal": 0.57}]}, "−1": {"guest": -0.48, "atom_that_it_replaces": -1.15, "nearest_neighbours": [{"element": "Cu", "count": 5, "mean_charge": 0.33, "in_the_perfect_crystal": 0.57}]}}}, "second_code": {"method": "Our DFT code repeated the stable states in r²SCAN as single points on VASP's structures and spins, with its own PAW files and its own energies of the elements. It then searched each for a lower electronic state, with the spin free and the atoms held. The structures, the band edges, any change in a larger supercell and any hydrogen-like estimate are taken from the first calculation, so those aren't checked.", "levels_above_valence_band": {"(0/−1)": {"VASP_eV": 1.14, "dft_eV": 1.15, "difference_as_percent_of_the_gap": 0.5}}, "formation_energy_from_the_elements_in_mid_gap": {"VASP_eV": 2.51, "dft_eV": 2.46, "difference_as_percent": -2.0}, "search_by_charge": {"0": "It found no state more than 0.05 eV lower.", "−1": "It found no state more than 0.05 eV lower."}}, "g0w0": {"method": "Our DFT code ran G₀W₀ from r²SCAN, without spin–orbit coupling, on the host's own cell, with a k-mesh of 4×4×4, and on the defect's closed shells, with the supercell's 54 sites and one k-point. A closed shell's quasiparticle gives the level with the atoms held, and our own code corrects that for the cell's size, taking its charge as a point. VASP's energy of the relaxation that follows is added where an electron leaves, and subtracted where one arrives. A level that takes several electrons at once is the mean of its steps. These levels weren't converged in the cell's size or checked against measurements, and a d or f level can depend strongly on the functional from which G₀W₀ starts.", "host's_gap_eV": 1.7, "levels": {"(0/−1)": {"r²SCAN's_level_as_percent_of_HSE06's_gap": 56, "G₀W₀'s_level_above_its_valence_band_eV": 0.73, "as_percent_of_its_gap": 43, "steps": [{"from_charge": -1, "to_charge": 0, "G₀W₀'s_level_with_the_atoms_held_eV": 0.61, "r²SCAN's_relaxation_energy_eV": 0.11}]}}}}, "HSE06": {"method": {"name": "HSE06 supercell at one k-point, with the atoms relaxed from where r²SCAN left them after a search in PBEsol, and corrected for its size, with r²SCAN's changes of energy in a larger supercell of 120 atoms", "program": "Our DFT code, after the semilocal runs in VASP 6.6.1, with our own scripts for the search, the relaxations and the size correction", "known_error": "As it's run here, 22 levels of single acceptors were 0.12 eV from measured ones on average, or 29% of their mean depth. It gave no value for 2 more, which may be the harder ones. The tests of the method as it's run here weren't blind: the calculation, and our rules for which values count, were refined after results on those cases had been seen, though nothing was fitted to them."}, "values": {"host_band_gap_eV": 2.03, "stable_charges": [0, -1], "further_charges_may_be_stable": true, "transition_levels": [{"charges": "0/-1", "above_valence_band_eV": 0.7, "below_conduction_band_eV": 1.33}], "capture_of_a_carrier": {"charge_before": 0, "captures": "electron", "zero_phonon_line_eV": 1.33, "relaxation_energy_eV": 0.18, "mean_phonon_energy_meV": 31, "huang_rhys_factor": 5.9, "classical_barrier_to_nonradiative_capture_eV": 1.8, "emission_peak_if_radiative_eV": 1.15, "emission_width_at_300_K_eV": 0.24}}}, "DD-RSH-CAM": {"method": {"name": "DD-RSH-CAM supercell at one k-point, with the atoms relaxed from where r²SCAN left them after a search in PBEsol, and also from where the other hybrid did, and corrected for its size, with r²SCAN's changes of energy in a larger supercell of 120 atoms", "program": "Our DFT code, after the semilocal runs in VASP 6.6.1, with our own scripts for the search, the relaxations and the size correction", "known_error": "As it's run here, 20 levels of single acceptors were 0.53 eV from measured ones on average, or 122% of their mean depth, and mostly too deep. We count that as a miss. It gave no value for 4 more, which may be the harder ones. The tests of the method as it's run here weren't blind: the calculation, and our rules for which values count, were refined after results on those cases had been seen, though nothing was fitted to them."}, "values": {"host_band_gap_eV": 2.34, "stable_charges": null, "transition_levels": [{"charges": "0/-1", "above_valence_band_eV": null, "below_conduction_band_eV": null}]}}}, "agreement": "The functionals r²SCAN and HSE06 agree that this defect can turn negative (an acceptor level), and that it is stable at a charge of 0 and −1. A level counts here however deep it is, and needn't dope the crystal. Further charges may be stable in each. The defect has no settled list of charges in DD-RSH-CAM. The one level that can be compared is (0/−1): r²SCAN and HSE06 put it 56% and 34% of the way up their gaps, and differ by 22% of the gap. Levels that aren't settled in DD-RSH-CAM are left out of this comparison, and may differ more. These results aren't independent: the hybrids start from r²SCAN's structures and spins, or from each other's, and try no other charge, and r²SCAN takes HSE06's band edges. At a charge of +1 their spins differ, with a net moment of 0 μB in r²SCAN, 2 μB in HSE06 and 2 μB in DD-RSH-CAM.", "formation_energy_from_the_elements_in_mid_gap": {"about": "The guest comes from its element at 0 K, and any atom that it replaces returns to its own, so no compound limits their chemical potentials. The Fermi level is in the middle of HSE06's gap, and each method has its own lowest charge there. The elements have r²SCAN's structures and magnetic orders in each method, but for weak moments and moves worth under 0.05 eV, and any change that r²SCAN found in a larger supercell is added in each. Unless it's noted otherwise, the r²SCAN and rev-vdW-DF2 values are VASP's, shifted by our DFT code's difference from it on single points in r²SCAN. The HSE06 value comes from the same code and supercells as its levels, with no dispersion forces. The rev-vdW-DF2 value comes from single points in VASP on r²SCAN's structures and spins, at each charge within 0.5 eV of the lowest in r²SCAN. HSE06's and rev-vdW-DF2's formation energies haven't been checked against measurements. The charge in mid-gap is 0 in r²SCAN, −1 in HSE06, 0 in rev-vdW-DF2.", "r²SCAN": {"program": "VASP, shifted towards our DFT code", "charge": 0, "energy_eV": 2.46}, "HSE06": {"program": "our DFT code", "charge": -1, "energy_eV": 2.63, "by_charge_with_fermi_level_at_valence_band_top_eV": {"0": 2.95, "−1": 3.65}}, "rev-vdW-DF2": {"program": "VASP, shifted towards our DFT code", "charge": 0, "energy_eV": 2.68}, "agreement": {"on_the_sign": "they agree", "spread_eV": 0.22, "spread_as_percent_of_the_mean_size": 8}}, "explaining_quantities": {"about": "These are for the first supercell, and the charges that came out stable, except those whose energy is only an estimate. Each functional relaxes from the last one's structure, and stops once it's predicted to gain under 8 meV more (16 in r²SCAN, after its first step), so distances may be a few hundredths of an Å off its own minimum, or still the last one's. One k-point can split bonds that should be equal, by as much as 6% for a soft centre in a narrow gap, and so a splitting of that size doesn't show a real distortion. A guest's move off its site may be false too. Orbitals are Kohn–Sham ones at the supercell's one k-point, which misses the band edges, and count from that functional's own valence-band top with no correction for the cell's charge, so they aren't transition levels. The nearest atoms needn't all be bonded.", "host_band_edges_on_r²SCAN's_structure_with_the_mean_potentials_aligned": {"r²SCAN": {"valence_band_top_eV": 0.0, "conduction_band_bottom_eV": 0.79}, "HSE06": {"valence_band_top_eV": -0.82, "conduction_band_bottom_eV": 1.21}}, "host_static_permittivity_in_r²SCAN_principal_values": [9.2, 9.2, 9.2], "r²SCAN": {"moments_and_shares": "within VASP's atomic spheres", "nearest_atoms_of_the_replaced_atom_Å": {"Cu": [1.84, 1.84, 1.84, 1.84]}, "by_charge": {"0": {"nearest_atoms_Å": {"Cu": [2.1, 2.12, 2.16, 2.16, 2.24]}, "guest_off_its_site_Å": 0.42, "largest_move_of_a_host_atom_Å": 1.06, "the_cell's_moment_μB": 1, "moment_on_the_guest_μB": 0.08, "highest_filled_orbital": {"eV": -0.11, "percent_on_the_guest": 6}, "lowest_empty_orbital": {"eV": 0.15, "percent_on_the_guest": 7}}, "-1": {"nearest_atoms_Å": {"Cu": [2.1, 2.12, 2.13, 2.15, 2.23]}, "guest_off_its_site_Å": 0.37, "largest_move_of_a_host_atom_Å": 1.11, "the_cell's_moment_μB": 0, "highest_filled_orbital": {"eV": 0.1, "percent_on_the_guest": 5}, "lowest_empty_orbital": {"eV": 1.3, "percent_on_the_guest": 1}}}}, "HSE06": {"moments_and_shares": "Hirshfeld's and Voronoi's, in our DFT code", "nearest_atoms_of_the_replaced_atom_Å": {"Cu": [1.84, 1.84, 1.84, 1.84]}, "by_charge": {"+1": {"is_settled": false, "nearest_atoms_Å": {"Cu": [2.11, 2.12, 2.13, 2.14]}, "guest_off_its_site_Å": 0.18, "largest_move_of_a_host_atom_Å": 0.38, "the_cell's_moment_μB": 2, "moment_on_the_guest_μB": 0.21, "highest_filled_orbital": {"eV": -0.08, "percent_on_the_guest": 6}, "lowest_empty_orbital": {"eV": 0.54, "percent_on_the_guest": 9}}, "0": {"nearest_atoms_Å": {"Cu": [2.11, 2.13, 2.16, 2.17, 2.29]}, "guest_off_its_site_Å": 0.42, "largest_move_of_a_host_atom_Å": 0.98, "the_cell's_moment_μB": 1, "moment_on_the_guest_μB": 0.15, "highest_filled_orbital": {"eV": -0.09, "percent_on_the_guest": 12}, "lowest_empty_orbital": {"eV": 0.87, "percent_on_the_guest": 14}}, "-1": {"nearest_atoms_Å": {"Cu": [2.12, 2.13, 2.14, 2.14, 2.31]}, "guest_off_its_site_Å": 0.32, "largest_move_of_a_host_atom_Å": 1.01, "the_cell's_moment_μB": 0, "highest_filled_orbital": {"eV": 0.2, "percent_on_the_guest": 10}, "lowest_empty_orbital": {"eV": 2.61, "percent_on_the_guest": 1}}}}, "DD-RSH-CAM": {"moments_and_shares": "Hirshfeld's and Voronoi's, in our DFT code", "nearest_atoms_of_the_replaced_atom_Å": {"Cu": [1.84, 1.84, 1.84, 1.84]}, "by_charge": {"+1": {"is_settled": false, "nearest_atoms_Å": {"Cu": [2.11, 2.12, 2.14, 2.15]}, "guest_off_its_site_Å": 0.21, "largest_move_of_a_host_atom_Å": 0.45, "the_cell's_moment_μB": 2, "moment_on_the_guest_μB": 0.06, "highest_filled_orbital": {"eV": 0.77, "percent_on_the_guest": 5}, "lowest_empty_orbital": {"eV": 2.38, "percent_on_the_guest": 5}}, "0": {"is_settled": false, "nearest_atoms_Å": {"Cu": [2.13, 2.14, 2.15, 2.16, 2.58]}, "guest_off_its_site_Å": 0.42, "largest_move_of_a_host_atom_Å": 0.54, "the_cell's_moment_μB": 1, "moment_on_the_guest_μB": 0.07, "highest_filled_orbital": {"eV": 0.52, "percent_on_the_guest": 8}, "lowest_empty_orbital": {"eV": 2.58, "percent_on_the_guest": 8}}, "-1": {"is_settled": false, "nearest_atoms_Å": {"Cu": [2.14, 2.15, 2.15, 2.16, 2.39]}, "guest_off_its_site_Å": 0.27, "largest_move_of_a_host_atom_Å": 0.94, "the_cell's_moment_μB": 0, "highest_filled_orbital": {"eV": 0.3, "percent_on_the_guest": 13}, "lowest_empty_orbital": {"eV": 3.02, "percent_on_the_guest": 2}}}}}, "structure": {"host": {"relaxed_in": "r²SCAN", "relaxed_by": "our DFT code", "origin_choice": 2, "cell": {"a": 4.247}, "sites": [["Cu", "4b", 0, 0, 0], ["O", "2a", 0.25, 0.25, 0.25]], "starting_structure": "a measured one from the Crystallography Open Database"}, "defect_in_r²SCAN": {"supercell_vectors_Å": [[0.0, -4.247, -8.493], [-8.493, 0.0, 4.247], [-4.247, 8.493, 0.0]], "the_16_nearest_atoms_from_the_guest_by_charge_Å": {"0": [["Cu", -1.51, 1.09, 0.96], ["Cu", 0.96, -1.66, 0.9], ["Cu", -0.79, -0.99, -1.74], ["Cu", 0.79, 0.9, -1.8], ["Cu", 2.14, 0.52, 0.4], ["Cu", -1.15, -1.14, 2.8], ["Cu", 1.01, 1.09, 2.87], ["Cu", 0.99, 3.02, 0.67], ["O", 2.12, 2.02, 1.72], ["Cu", -1.19, -3.2, 0.65], ["Cu", -3.32, -1.12, 0.79], ["Cu", -1.22, 3.0, -1.56], ["Cu", 3.19, -1.13, -1.35], ["O", -2.26, -2.23, 1.8], ["Cu", 1.02, -3.21, -1.46], ["Cu", -3.33, 0.97, -1.45]], "-1": [["Cu", -1.49, 1.09, 1.01], ["Cu", -0.87, -1.09, -1.6], ["Cu", 1.01, -1.62, 0.94], ["Cu", 0.84, 0.96, -1.74], ["Cu", 2.11, 0.59, 0.42], ["Cu", -1.13, -1.15, 2.83], ["Cu", 1.07, 1.12, 2.9], ["Cu", 1.03, 3.08, 0.79], ["Cu", -1.13, -3.23, 0.68], ["O", 2.2, 2.08, 1.81], ["Cu", -3.25, -1.14, 0.83], ["Cu", -1.2, 3.01, -1.49], ["Cu", 3.2, -1.1, -1.24], ["O", -2.22, -2.27, 1.84], ["Cu", 1.09, -3.22, -1.4], ["Cu", -3.27, 0.99, -1.42]]}}}, "notes": {"on all the methods": ["Charges from +1 to −1 were calculated, in a supercell of 54 atoms whose images lie 9.5 Å apart. There, at one mean-value k-point, away from Γ, VASP relaxed 36 defect structures with PBEsol, and then, with r²SCAN, the best at each charge that the defect held. A relaxation stops, often at its first step in the second functional, once it is predicted to gain under 4 meV more in the first or 8 meV in the second (16 after its first step), and that gain is counted. One that runs out of steps may have up to 50 meV left. The size correction (after Kumagai and Oba) uses a static permittivity of 9.2. Of the structures in PBEsol, 24 began from random distortions, at charges of 0 and −1. Where PBEsol left other forms near the best there, the lowest few were relaxed in r²SCAN too. That stage found no clearly lower state that is counted.", "Only the nearest neighbours are listed, so longer bonds may be left out.", "Every value leaves out spin–orbit coupling, which in r²SCAN narrows the host's gap by 0.09 eV (11%).", "The host was relaxed with its symmetry kept. On a coarser k-mesh that both codes took, VASP's gap with the supercell's PAW files differs from our DFT code's in HSE06 by +0.007 eV (+0.4%), and in DD-RSH-CAM by +0.018 eV (+0.8%).", "DD-RSH-CAM's share of exact exchange comes from the electronic permittivity in r²SCAN, and wasn't made self-consistent. Fitted to the screening in the random-phase approximation on r²SCAN's bands, its inverse range is 1.37 Å⁻¹.", "The search can still miss a lower structure. In 91 settled defects of a random sample, twelve further random starting structures at each charge that they held lowered the least energy at some Fermi level by over 0.1 eV in 11, in r²SCAN's first supercell. The median of those falls was 0.4 eV (17% of the gap), and the largest 1.9 eV. Counting unstable charges too, 27 of 424 states fell by over 0.1 eV. This record's values include no such further random structures.", "To scale any error here, 0.1 eV is 4.9% of this crystal's gap in HSE06. The tests and other runs of ours that the methods' notes cite mostly used earlier builds of the programs."], "on r²SCAN": ["Aligned by the mean electrostatic potential, HSE06's valence-band top lies 0.82 eV below r²SCAN's, and its conduction-band bottom 0.42 eV above r²SCAN's, whose gap is 0.79 eV with the supercell's settings. Unless it is said below, a deep level stays put while those edges move, so its depth changes by that edge's shift.", "With r²SCAN, VASP also relaxed the states that are stable or nearly so in a larger supercell, of 120 atoms whose images lie 12.7 Å apart, and corrected them likewise. That changed their energies by +0.03 eV at 0 and +0.03 eV at −1. The results include those changes, while the structures and the relaxation that follows a capture are the first cell's. Any other charge takes the change of the nearest one that was repeated. Counting from the valence-band top, the first cell alone gave (0/−1) at 1.14 eV.", "It isn't clear whether one of its orbitals shifts with a band edge from r²SCAN to HSE06, which leaves its donor level (between 1.46 and 2.03 eV below the conduction-band bottom) unsettled.", "At a charge of −1, it has 5 Cu at 2.10 to 2.23 Å, where O had 4 Cu at 1.84 Å, and lies 0.4 Å off the site, and one Cu atom has moved 1.1 Å towards the defect's site. At a charge of 0, with one unpaired electron and 40% of the atoms' spin on three Cu and one P, it has 5 Cu at 2.10 to 2.24 Å, where O had 4 Cu at 1.84 Å, and lies 0.4 Å off the site, and one Cu atom has moved 1.1 Å towards the defect's site.", "These energies put the crystal 34 meV per atom above its competing phases of other formulas, so it is taken as level with them, which narrows the chemical potentials' range or fixes them.", "At a charge of −1 the defect can capture a hole from the valence-band top, which frees 1.14 eV. The atoms then move, by 2.8 amu^½ Å in mass-weighted distance, and give 0.11 eV to phonons, so the emission peaks at 1.02 eV. Of that relaxation, 0.02 eV is the correction for the cell's size, mostly for the ions' polarisation beyond it. The motion and its forces are only those within the cell. The two states' parabolas cross 2.3 eV up, which is the classical barrier to capture without light. Any error in HSE06's gap passes into these energies. With the atoms held, the captured hole's level lies near its band as the supercell's own run has that, which needn't be at the edge from which these energies count. So it may be mixed with that band's states, which would weaken the forces, and the phonons' energy, the Huang–Rhys factor and any emission's width aren't settled. In our tests of an earlier version of this method in GaN, emission peaks were 0.15 to 0.9 eV too low, or 4 to 26% of its gap.", "These numbers aren't settled, and are only for information. With the Fermi level at the valence-band top, the formation energy came out at 6.55 eV at a charge of +1.", "O₂ is taken as no richer than at 1000 K and 1 bar, and all else is at 0 K.", "The supercell's shape and volume were held, and the strain around this P reaches its images, so the formation energies may be too high or too low.", "The chemical potentials rest on energies at 0 K in r²SCAN, by our DFT code, of the elements, the host and any competing phases, each relaxed within its symmetry and searched for lower magnetic states in small cells. Those phases were picked from lists of known and predicted crystals by earlier calculations and learned potentials' estimates, so one may have been missed. Unmeasured cells that seem to be only the host with a little of the guest weren't counted.", "Between the charges 0 and −1 this P's Bader charge changes by only 0.06 e, so the carriers that make that difference probably lie mostly on the host's atoms."], "on HSE06": ["Our DFT code then relaxed the perfect cell and four of the defect's structures in HSE06, on the same lattice. The perfect cell's atoms moved by up to 0.01 Å, which gained 0.01 eV, and the defect's structures were given the same moves beforehand. The valence-band top is the perfect cell's highest level, moved by HSE06's step from its k-point to the true top, and the gap of 2.0 eV is HSE06's by our DFT code.", "A charge of +1 isn't counted, since its last carriers may belong to the host, and stay near the defect only in so small a cell. But it may be a real state of the defect.", "At each structure's end our DFT code searched for a lower electronic state, with the net spin free. The atoms were held in that search, so it can miss a state that is lower only once they have moved. For the states that count it found none more than 0.03 eV lower.", "With r²SCAN, VASP also relaxed the states that are stable or nearly so in a larger supercell, of 120 atoms whose images lie 12.7 Å apart, and corrected them likewise. That changed their energies by +0.03 eV at 0 and +0.03 eV at −1. HSE06 wasn't run in that cell, and its energies at those charges are given the same changes. Any other charge takes the change of the nearest one that was repeated.", "As the Fermi level rises through the gap, the defect's charge seems to go from +1 to 0, then −1. (+1/0) isn't settled, and came out 0.03 eV above the valence-band top and 2.01 eV below the conduction-band bottom. (0/−1) lies 0.70 eV above the valence-band top and 1.33 eV below the conduction-band bottom.", "Counting from the valence-band top, the study from r²SCAN's energies, in the same gap, has (0/−1) at 1.14 eV.", "At a charge of −1, it has 5 Cu at 2.12 to 2.31 Å, where O had 4 Cu at 1.84 Å, and lies 0.3 Å off the site, and one Cu atom has moved 1.0 Å towards the defect's site. At a charge of 0, with one unpaired electron and 42% of the atoms' spin on two Cu and one P, it has 5 Cu at 2.11 to 2.29 Å, where O had 4 Cu at 1.84 Å, and lies 0.4 Å off the site, and one Cu atom has moved 1.0 Å towards the defect's site. At a charge of +1, with two unpaired electrons and 47% of the atoms' spin on five Cu and one P, it has 4 Cu at 2.11 to 2.14 Å, where O had 4 Cu at 1.84 Å.", "The defect's own relaxation in HSE06 gained 0.03 eV at +1, 0.08 eV at 0 and 0.12 eV at −1.", "At a charge of 0 the defect can capture an electron from the conduction-band bottom, which frees 1.33 eV. The atoms then move, by 3.6 amu^½ Å in mass-weighted distance, and give 0.18 eV to phonons, so the emission peaks at 1.15 eV. Of that relaxation, 0.02 eV is the correction for the cell's size, mostly for the ions' polarisation beyond it. The motion and its forces are only those within the cell. By the forces that set off that motion, the phonons' mean energy is 31 meV, and so the Huang–Rhys factor is 5.9. That makes the band 0.18 eV wide at half its height in the cold, and 0.24 eV at 300 K. The two states' parabolas cross 1.8 eV up, which is the classical barrier to capture without light. Any error in HSE06's gap passes into these energies. Stiff modes rule the phonons' mean energy, so the Huang–Rhys factor is a lower bound. This hybrid's light, as it's calculated here, wasn't checked against measurement."], "on DD-RSH-CAM": ["Our DFT code then relaxed the perfect cell and six of the defect's structures in DD-RSH-CAM, on the same lattice. The perfect cell's atoms moved by up to 0.01 Å, which gained 0.01 eV, and the defect's structures were given the same moves beforehand. The valence-band top is the perfect cell's highest level, moved by DD-RSH-CAM's step from its k-point to the true top, and the gap of 2.3 eV is DD-RSH-CAM's by our DFT code. DD-RSH-CAM's share of exact exchange falls from 100% at short range to 12% at long range, which is the inverse of the crystal's electronic permittivity, and is half way between at 0.3 Å. In our tests DD-RSH-CAM gives Cu₂O its measured gap, but makes those of CuCl, CuBr and CuI 0.5 to 0.8 eV too wide.", "A charge of +1 isn't counted, since its last carriers may belong to the host, and stay near the defect only in so small a cell. But it may be a real state of the defect.", "At each structure's end our DFT code searched for a lower electronic state, with the net spin held, since that search didn't finish in the perfect cell. The atoms were held in that search, so it can miss a state that is lower only once they have moved. For the states that count it found none more than 0.03 eV lower.", "At a charge of +1 the defect was also relaxed from the structure and spin that it has in HSE06, which gave no clearly lower state that it holds tightly. At a charge of 0 the defect was also relaxed from the structure and spin that it has in HSE06, which gave no clearly lower state that it holds tightly.", "With r²SCAN, VASP also relaxed the states that are stable or nearly so in a larger supercell, of 120 atoms whose images lie 12.7 Å apart, and corrected them likewise. That changed their energies by +0.03 eV at 0 and +0.03 eV at −1. DD-RSH-CAM wasn't run in that cell, and its energies at those charges are given the same changes. Any other charge takes the change of the nearest one that was repeated.", "As the Fermi level rises through the gap, the defect's charge seems to go from +1 to 0, then −1. (+1/0) isn't settled, and came out 1.44 eV above the valence-band top and 0.90 eV below the conduction-band bottom. (0/−1) isn't settled, and came out 1.72 eV above the valence-band top and 0.62 eV below the conduction-band bottom.", "Counting from the valence-band top, the study from r²SCAN's energies, in HSE06's gap of 2.0 eV, has (0/−1) at 1.14 eV. That puts (0/−1) 0.90 eV below HSE06's conduction-band bottom.", "At a charge of −1, it has 5 Cu at 2.14 to 2.39 Å, where O had 4 Cu at 1.84 Å, and lies 0.3 Å off the site, and one Cu atom has moved 0.9 Å towards the defect's site. At a charge of 0, with one unpaired electron, it has 5 Cu at 2.13 to 2.58 Å, where O had 4 Cu at 1.84 Å, and lies 0.4 Å off the site. At a charge of +1, with two unpaired electrons and 39% of the atoms' spin on five Cu, it has 4 Cu at 2.11 to 2.15 Å, where O had 4 Cu at 1.84 Å.", "The defect's own relaxation in DD-RSH-CAM gained 0.25 eV at +1, 0.59 eV at 0 and 0.29 eV at −1.", "The following capture's numbers are only for information, and aren't settled, since its level isn't. At a charge of −1 the defect can capture a hole from the valence-band top, which frees 1.72 eV. The atoms then move, by 6.2 amu^½ Å in mass-weighted distance, and give 0.23 eV to phonons, so the emission peaks at 1.49 eV. By the forces that set off that motion, the phonons' mean energy is 25 meV, and so the Huang–Rhys factor is 9.3. That makes the band 0.18 eV wide at half its height in the cold, and 0.27 eV at 300 K. The two states' parabolas cross 2.4 eV up, which is the classical barrier to capture without light. Any error in DD-RSH-CAM's gap passes into these energies."]}, "run_times": ["HSE06 single point, with a search for lower states, in our DFT code, 2 runs (54 atoms): 128 to 329 s each on 8 vCPUs (AMD EPYC).", "HSE06 relaxation, with a search for lower states, in our DFT code, 6 runs (54 atoms): 165 to 2,558 s each on 8 vCPUs (AMD EPYC, Intel Xeon).", "HSE06 band edges of the host in our DFT code (6 atoms): 7 s on 16 vCPUs (AMD EPYC).", "DD-RSH-CAM single point, with a search for lower states, in our DFT code, 2 runs (54 atoms): 2,139 to 2,430 s each on 8 vCPUs (AMD EPYC).", "DD-RSH-CAM relaxation, with a search for lower states, in our DFT code, 8 runs (54 atoms): 234 to 7,190 s each on 8 vCPUs (AMD EPYC, Intel Xeon).", "DD-RSH-CAM band edges of the host in our DFT code (6 atoms): 8 s on 16 vCPUs (AMD EPYC).", "HSE06 single point of a reference in our DFT code, 2 runs (2 to 4 atoms): 10 to 20 s each on 8 vCPUs (AMD EPYC).", "r²SCAN single point, with a search for lower states, in our DFT code, 3 runs (54 atoms): 56 to 110 s each on 8 vCPUs (AMD EPYC, Intel Xeon).", "r²SCAN single point of a reference in our DFT code, 2 runs (2 to 4 atoms): 3 to 9 s each on 8 vCPUs (AMD EPYC).", "G₀W₀ of the host in our DFT code (6 atoms): 28 s on 16 vCPUs (Intel Xeon).", "G₀W₀ of a doped supercell in our DFT code (54 atoms): 85 s on 16 vCPUs (Intel Xeon)."]}